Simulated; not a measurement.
{"formula": "Nb2AlSb3", "space_group": "P-4m2", "property": "Bader charges", "method": {"name": "r²SCAN, with Bader's analysis of the density", "program": "our DFT code", "known_error": "In our tests on over 100 crystals, our DFT code's and VASP's mean charges of an element differed by 0.01 e in the median, and by about 0.3 e at most, in perchlorates, where our DFT code's match a calculation with all the electrons."}, "notes": ["Sites are numbered by element in the order of the structure's list, and are given only where an element's atoms differ by 0.05 e or more.", "A Bader charge is not an oxidation state: in a salt it's usually smaller, and in an alloy it also counts how the atoms share the space.", "Our own script averages the atoms' charges, and gives any maximum of the density on a bond between two like atoms of a non-metal or metalloid to those atoms.", "Electrons between the atoms, as in an electride, count as an atom's unless the density has a maximum there.", "The values leave out spin–orbit coupling."], "structure": {"cell": {"a": 3.834, "c": 8.364}, "sites": [["Nb", "2g", 0, 0.5, 0.2552], ["Al", "1a", 0, 0, 0], ["Sb", "1b", 0.5, 0.5, 0], ["Sb", "2g", 0, 0.5, 0.613]], "relaxed_in": "r²SCAN", "starting_structure": "a calculated one from the Alexandria database"}, "values": {"mean_charges_e": {"Nb": 0.73, "Al": 1.04, "Sb": -0.83}, "charges_of_unlike_sites_e": {"Sb1": -1.36, "Sb2": -0.56}, "mean_basin_volumes_Å3": {"Nb": 16.8, "Al": 11.0, "Sb": 26.1}}, "ground_state": {"method": "r²SCAN", "program": "our DFT code", "energy_above_hull_meV_per_atom": 24, "magnetic_order": "none"}, "run_times": {"this_property": ["Our DFT code, r²SCAN single point with Bader charges (6 atoms, 648 k-points): 20 s on 4 vCPUs (AMD EPYC)."]}}